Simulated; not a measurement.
{"formula": "Ti5Ni4Ru", "space_group": "P4/mmm", "property": "plasma frequency and Fermi velocity", "method": {"name": "r²SCAN", "program": "The DFT code and BoltzTraP2 26.3.1", "known_error": "In our tests on 28 metals, its plasma frequencies missed the measured ones by 13% in the median and were mostly too high, most of all in the magnets Fe and FeSn, at 1.7 and 2.6 times the measured."}, "notes": ["BoltzTraP2 interpolated the bands from 952 irreducible k-points. The sums over the Fermi surface are at 300 K, without spin–orbit coupling. The plasma frequency is Drude's, unscreened. All electrons are taken to have one mean free path λ, which isn't calculated. Correlations that make electrons heavier are left out."], "values": {"plasma_frequency_eV": 4.47, "rms_fermi_velocity_1e5_m_per_s": 3.1, "resistivity_times_mean_free_path_1e-16_ohm_m2": 8.0, "lowest_plasma_frequency_eV": 3.4, "highest_plasma_frequency_eV": 4.93, "resistivity_times_mean_free_path_along_best_axis_1e-16_ohm_m2": 6.66, "resistivity_times_mean_free_path_along_worst_axis_1e-16_ohm_m2": 13.3}, "structure": {"cell": {"a": 3.029, "c": 14.794}, "sites": [["Ti", "1a", 0, 0, 0], ["Ti", "2g", 0, 0, 0.1979], ["Ti", "2g", 0, 0, 0.3967], ["Ni", "2h", 0.5, 0.5, 0.1019], ["Ni", "2h", 0.5, 0.5, 0.2983], ["Ru", "1d", 0.5, 0.5, 0.5]], "relaxed_in": "r²SCAN", "starting_structure": "a calculated one from the Alexandria database"}, "ground_state": {"method": "r²SCAN", "program": "dft", "energy_above_hull_meV_per_atom": 64, "magnetic_order": "none"}, "notes_on_the_results": {"notes": ["The plasma frequency is 4.93 eV in the ab plane and 3.40 along c, with a root mean square of 4.47. On their own k-mesh, these sums have 1.08 states per eV and atom at the Fermi level.", "The resistivity times λ is 6.66 × 10⁻¹⁶ Ω m² in the ab plane and 13.3 along c, with a harmonic mean of 8.00."]}, "run_times": {"this_property": ["r²SCAN single point with band energies (10 atoms, 324 k-points, bands at 70 k-points): 17 s on 4 vCPUs (AMD EPYC).", "r²SCAN single point with band energies, 6 runs (10 atoms, 324 k-points): from 10 s (bands at 156 k-points) to 19 s (bands at 952 k-points) on 16 vCPUs (AMD EPYC), summing to 95 s.", "BoltzTraP2, band interpolation and Boltzmann transport, 4 runs (10 atoms, 9 bands): from 4 s (70 irreducible k-points) to 10 s (952 irreducible k-points) on 4 vCPUs (AMD EPYC), summing to 24 s.", "Together these used 28 vCPU-minutes."]}}